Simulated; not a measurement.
{"formula": "CaCu2Si8O20", "space_group": "P-42_1c", "property": "refractive index and optical absorption", "method": {"name": "r²SCAN by independent particles, moved to HSE06's gap, without excitons, local fields, phonons or spin–orbit coupling", "program": "dft"}, "notes": ["The onsets share the error of HSE06's gap. In our one test on a compound with trivalent Cu, Ag or Au, the mixed-valent AgO, HSE06's gap was a few tenths of an eV narrower than the measured one, though it often overstates other metals' gaps between d levels.", "The remaining notes are on the crystal's structure and ground state.", "In our tests on oxides and fluorides of Cu or Ag that is beyond divalent, the gap in r²SCAN was typically 45 to 65% narrower than HSE06's, which may itself be too wide."], "caution": "Some of these results are doubtful; see the notes after them.", "structure": {"cell": {"a": 7.217, "c": 15.182}, "sites": [["Ca", "2a", 0, 0, 0], ["Cu", "4d", 0, 0.5, 0.0872], ["Si", "8e", 0.1846, 0.2572, 0.3534], ["Si", "8e", 0.1825, 0.7448, 0.8531], ["O", "8e", 0.0338, 0.7345, 0.3742], ["O", "8e", 0.0384, 0.2263, 0.8759], ["O", "8e", 0.1005, 0.2687, 0.0817], ["O", "8e", 0.098, 0.7283, 0.5866], ["O", "8e", 0.2119, 0.2247, 0.2487]], "relaxed_in": "r²SCAN", "starting_structure": "a calculated one from the Materials Project"}, "values": {"refractive_index_at_long_wavelengths": 1.69, "electronic_permittivity": 2.86, "refractive_index_at_589_nm": 1.74, "refractive_index_at_589_nm_by_polarisation": {"across c": 1.83, "along c": 1.57}, "birefringence_at_long_wavelengths": 0.202, "birefringence_at_589_nm": 0.26, "abbe_number": 15, "onset_of_direct_absorption_at_1_per_μm_eV": 3.32, "onset_above_band_gap_eV": 0.0, "onset_of_direct_absorption_at_10_per_μm_eV": 3.37, "direct_absorption_at_589_nm_per_μm": 0, "efficiency_of_an_ideal_solar_cell_0.5_μm_thick_by_direct_absorption_percent": 2.1}, "ground_state": {"method": "r²SCAN", "program": "dft", "energy_above_hull_meV_per_atom": 71, "magnetic_order": "none"}, "notes_on_the_results": {"notes": ["The shift to HSE06's gap, of 1.53 eV, is probably set by d or f levels. It would then be false for the other transitions, and this spectrum far from the real one.", "Every transition is moved up by 1.53 eV, which makes the least direct gap 3.32 eV, as in HSE06. That is also its band gap.", "The transition across r²SCAN's least direct gap, at M, is weak: its Kane energy 2|p|²/m is 0.04 eV, as a mean over polarisations (0.05 across c and 0.00 along c). Several states lie at each end, and the Kane energy is summed over those at one end. The first transition at that point whose mean Kane energy is 1 eV or more lies 2.89 eV higher. But absorption is strong just above that gap, so the transition across the least direct gap doesn't describe the edge.", "Some polarisation reaches 1 per μm at 3.32 eV, and at 3.57 eV all of them do, a spread of 0.25 eV. By axis, it is first reached at 3.32 eV across c and 3.57 eV along c. In between, the strongest absorption falls back to 1.9 per μm, at 3.54 eV.", "Up to 10 eV, the mean ε₂, smoothed by 0.1 eV, has 5 peaks, of which the lowest in energy and the most prominent are 1.8 at 3.8 eV, 1.4 at 4.8 eV, 1.3 at 6.2 eV and 0.80 at 7.4 eV.", "If this gap lies between the filled and the empty d levels of Cu, HSE06 may overstate it, since in pyrite it sets such levels over 1 eV farther apart than GW does (Zhang and Jiang, 2021, Front. Chem. 9, 747972). The onsets would then be too high, and the index too low.", "In hindsight, the test on AgO probably shows no error of HSE06's."], "on_the_method": {"known_error": "In our test on pyrite, in which so large a shift was set by d levels, this method put the edge of absorption over 1 eV too high."}}, "run_times": {"this_property": ["HSE06 single point with band energies (62 atoms, 16 k-points, bands at 4 k-points): 82 s on 32 vCPUs (Intel Xeon).", "r²SCAN single point with independent-particle optics (62 atoms, 32 k-points, 16-point k-mesh for the optics, 384 bands, k·p interpolation between the k-points): 73 s on 16 vCPUs (Intel Xeon).", "r²SCAN single point with independent-particle optics (62 atoms, 32 k-points, 1 k-point for the optics, 95 empty bands): 53 s on 16 vCPUs (Intel Xeon).", "Together these used 77 vCPU-minutes."]}}